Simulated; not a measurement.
{"formula": "CdZn4Te4S", "space_group": "Imm2", "property": "point defect", "of": {"defect": "S vacancy"}, "method": {"name": "DD-RSH-CAM supercell at one k-point, with the atoms held where r²SCAN+rVV10 left them after a search in PBEsol, and corrected for its size", "program": "VASP 6.6.1, with our DFT code for the band gap and the permittivities, and pydefect 0.10.1 for the correction", "known_error": "Seven anion vacancies' levels were 0.2 eV from measured ones on average."}, "notes": ["Charges from +2 to −2 were calculated, in a supercell of 50 atoms whose images lie 10.5 Å apart. There, at one mean-value k-point, away from Γ, VASP relaxed 13 defect structures with PBEsol, and then, with r²SCAN+rVV10, the best at each charge that the defect held. A relaxation stops, often at its first step in the second functional, once it is predicted to gain under 4 meV more in the first or 8 meV in the second, and that gain is counted. One that runs out of steps may have up to 50 meV left. The size correction (after Kumagai and Oba) uses a static permittivity of 10.2 to 10.3 by axis.", "The remaining notes are on the crystal's structure and ground state.", "The gap in r²SCAN+rVV10 is typically 20 to 30% too narrow, by our tests.", "With spin–orbit coupling a gap in r²SCAN+rVV10 is usually too narrow, so it needn't be nearer the real one than the gap without."], "caution": "Some of these results are doubtful; see the notes after them.", "structure": {"cell": {"a": 4.276, "b": 21.19, "c": 6.039}, "sites": [["Cd", "2a", 0, 0, 0], ["Zn", "4d", 0, 0.2031, 0.0543], ["Zn", "4d", 0, 0.4078, 0.0528], ["Te", "4d", 0, 0.1009, 0.3018], ["Te", "4d", 0, 0.3045, 0.3023], ["S", "2b", 0, 0.5, 0.2638]], "relaxed_in": "r²SCAN+rVV10", "starting_structure": "a calculated one, made by putting other elements into a structure from the Materials Project or the Crystallography Open Database and relaxing it with the learned potential PET-OMat"}, "values": {"host_band_gap_eV": 2.43, "stable_charges": [2, 0, -1, -2], "transition_levels": [{"charges": "+2/0", "above_valence_band_eV": 0.63, "below_conduction_band_eV": 1.8}, {"charges": "0/-1", "above_valence_band_eV": 1.89, "below_conduction_band_eV": 0.54}, {"charges": "-1/-2", "above_valence_band_eV": 2.01, "below_conduction_band_eV": 0.42}]}, "ground_state": {"method": "r²SCAN+rVV10", "program": "our DFT code", "energy_above_hull_meV_per_atom": 28, "magnetic_order": "none"}, "notes_on_the_results": {"notes": ["VASP then ran DD-RSH-CAM on five of the defect's structures and on the perfect cell, with the atoms held. Those are the states that were stable in r²SCAN or might become so, and the hybrid hasn't tested any other charge. The valence-band top is the perfect cell's highest level, moved by r²SCAN's step from its k-point to the true top, and the gap of 2.4 eV is DD-RSH-CAM's by our DFT code. These values leave out spin–orbit coupling, which narrows the ground state's gap by 0.20 eV. DD-RSH-CAM's share of exact exchange falls from 100% at short range to 14% at long range, which is the inverse of the crystal's electronic permittivity, and is half way between at 0.4 Å.", "As the Fermi level rises through the gap, the defect's charge goes from +2 to 0, then −1, then −2. (+2/0) lies 0.63 eV above the valence-band top and 1.80 eV below the conduction-band bottom. It takes more than one electron at once (negative U), and there the charge +1 lies 0.49 eV higher. (0/−1) lies 1.89 eV above the valence-band top and 0.54 eV below the conduction-band bottom. (−1/−2) lies 2.01 eV above the valence-band top and 0.42 eV below the conduction-band bottom.", "Counting from the valence-band top, the study from r²SCAN+rVV10's energies, in HSE06's gap of 2.0 eV, has (+2/0) at 0.41 eV; (0/−1) at 1.57 eV; (−1/−2) at 1.63 eV. That puts (+2/0) 1.60 eV, (0/−1) 0.44 eV and (−1/−2) 0.38 eV below HSE06's conduction-band bottom.", "At a charge of +2, its 2 nearest Zn (at first 2.33 Å away) move about 0.7 Å outwards, and its 2 nearest Cd (at first 2.57 Å away) move about 0.7 Å outwards. At a charge of 0, its 2 nearest Zn (at first 2.33 Å away) move by up to 0.6 Å outwards and 0.4 Å inwards, and its 2 nearest Cd (at first 2.57 Å away) move about 0.65 Å inwards. At a charge of −1, with one unpaired electron and 67% of the atoms' spin on two Cd, two Zn and three Te, its 2 nearest Zn (at first 2.33 Å away) move about 0.35 Å inwards, and its 2 nearest Cd (at first 2.57 Å away) move about 0.65 Å inwards. At a charge of −2, its 2 nearest Zn (at first 2.33 Å away) move about 0.4 Å inwards, and its 2 nearest Cd (at first 2.57 Å away) move about 0.55 Å inwards.", "The charge −1 is stable by only 0.06 eV, which is within this method's error, so it may not be stable at all."]}, "run_times": {"this_property": ["Our DFT code, r²SCAN DFPT permittivity and Born charges with their ground state (10 atoms, 64 k-points, 432-point k-mesh for the density and further k-points of its own for the field's response): 1.8 min on 16 vCPUs (AMD EPYC).", "Our DFT code, RPA@r²SCAN dielectric matrix at one q-point with its ground state (10 atoms, 9 k-points, 1,141 empty bands, 150 eV screening cutoff): 83 s on 16 vCPUs (AMD EPYC).", "Our DFT code, DD-RSH-CAM single point (10 atoms, 48 k-points): 98 s on 16 vCPUs (AMD EPYC).", "Our DFT code, DD-RSH-CAM's screened stand-in single point with band energies (10 atoms, 48 k-points, bands at 1 k-point): 2.8 min on 16 vCPUs (AMD EPYC).", "Our DFT code, r²SCAN single point (10 atoms, 36 k-points): 5 s on 4 vCPUs (AMD EPYC 9R45).", "Our DFT code, r²SCAN single point (10 atoms, 200 k-points): 8 s on 16 vCPUs (Intel Xeon).", "Our DFT code, r²SCAN single point with band energies, 3 runs (10 atoms): from 15 s (36 k-points, bands at 4 k-points) to 32 s (36 k-points, bands at 60 k-points) on 4 vCPUs (Intel Xeon), summing to 68 s.", "Our DFT code, HSE06 single point with band energies (10 atoms, 48 k-points, bands at 1 k-point): 57 s on 16 vCPUs (AMD EPYC).", "Our DFT code, r²SCAN DFPT Γ-point phonons, permittivity and Born charges with their ground state (10 atoms, 64 k-points, 432-point k-mesh for the density and further k-points of its own for the field's response): 7 s on one H100 GPU.", "pydefect, finite-size charge corrections, 18 runs: 2 to 3 s each on 4 vCPUs (AMD EPYC), summing to 47 s.", "Its runs, timed or not, include those on the perfect crystal, and the semilocal search for the defect's structures."]}}